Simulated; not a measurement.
{"formula": "Y3AsSe6", "space_group": "Cmc2_1", "property": "relaxed structure and formation energy", "method": {"name": "r²SCAN+rVV10", "program": "dft"}, "notes": ["A learned potential took the relaxation's first steps, and DFT finished it. No distortion of lower symmetry was looked for, except any that an order of spins or orbitals brings, so the crystal may be unstable against one.", "The hull is built from a list of measured and predicted phases of these elements, in the same method. Most of those were relaxed by a learned potential and then loosely by DFT, which in a few left the potential's cell as it was.", "In our tests the cohesive energies of 22 transition metals missed by 0.4 eV per atom on average, and a compound carries its elements' errors in proportion.", "A label such as Y1 counts that element's sites, in the structure's order.", "The formation energy is relative to hcp Y (ferromagnetic in r²SCAN+rVV10, unlike the real metal; the moments lower that metal by about 40 meV per Y atom), grey As and trigonal Se.", "Our list of phases has no other structure of this formula, so none was compared.", "The gap in r²SCAN+rVV10 is typically 20 to 30% too narrow, by our tests."], "structure": {"cell": {"a": 11, "b": 13.774, "c": 6.877}, "sites": [["Y", "4a", 0, 0.0953, 0], ["Y", "8b", 0.1812, 0.4008, 0.1063], ["As", "4a", 0, 0.3199, 0.6234], ["Se", "4a", 0, 0.266, 0.2613], ["Se", "4a", 0, 0.4881, 0.8652], ["Se", "8b", 0.1625, 0.2385, 0.8058], ["Se", "8b", 0.1654, 0.0334, 0.3002]], "relaxed_in": "r²SCAN+rVV10", "before_relaxation": {"source": "a calculated one from the Alexandria database", "space_group": "Cmc2_1", "cell": {"a": 11.07, "b": 13.886, "c": 6.977}, "sites": [["Y", "4a", 0, 0.0965, 0], ["Y", "8b", 0.1818, 0.4002, 0.1009], ["As", "4a", 0, 0.322, 0.6243], ["Se", "4a", 0, 0.2677, 0.256], ["Se", "4a", 0, 0.4872, 0.8593], ["Se", "8b", 0.163, 0.2391, 0.805], ["Se", "8b", 0.1648, 0.0312, 0.2983]]}}, "values": {"formation_energy_eV_per_atom": -1.609, "energy_above_hull_meV_per_atom": 70, "cohesive_energy_eV_per_atom": 4.84, "band_gap_eV": 1.23, "gap_is_direct": true, "least_direct_gap_eV": 1.23, "density_g_per_cm3": 5.2, "volume_Å3_per_atom": 26.05, "magnetic_order": "none", "dimensions_of_bonding": 3, "is_polar": true, "nearest_neighbours_Å": {"As–Se": 2.45, "Y–Se": 2.82}, "neighbours": {"Y1 and Y2": "7 Se at 2.82 to 3.08 Å", "As": "4 Se (2 at 2.45, 1 at 2.60 and 1 at 2.85 Å)", "Se1 and Se3": "1 As at 2.45 to 2.60 Å and 3 Y at 2.92 to 3.05 Å", "Se2": "1 As at 2.85 Å and 4 Y (2 at 2.86 and 2 at 3.08 Å)", "Se4": "4 Y at 2.82 to 2.89 Å"}, "shortest_distances_of_other_pairs_Å": {"Y–Y": 3.99}, "lowest_mixture_of_other_formulas": [{"formula": "Y8Se15", "space_group": "Amm2", "share_of_atoms": 0.863, "formation_energy_eV_per_atom": -1.936, "structure_is_by_analogy": true}, {"formula": "As", "share_of_atoms": 0.075}, {"formula": "As2Se3", "space_group": "P2_1/c", "share_of_atoms": 0.062, "formation_energy_eV_per_atom": -0.137, "structure_is_from": "the Materials Project"}], "energy_above_that_mixture_meV_per_atom": 70}, "notes_on_the_results": {"notes": ["Through its 7 Se, Y1 shares edges with 8 Y and 1 As, and corners with 2 Y and 1 As. Through its 7 Se, Y2 shares a face with 1 Y, edges with 5 Y and 1 As, and corners with 5 Y and 3 As. Through its 4 Se, As shares edges with 3 Y, and corners with 7 Y.", "No moments survive from a start with parallel spins.", "The band gap is direct, at the zone-boundary point k = (0, 1, 0). Here k is in the reciprocal axes of the conventional cell."], "on_the_method": {"known_error": "On compounds with a large volume per atom in our tests, it missed measured formation enthalpies by 0.06 eV per atom and volumes by 1.7% on average. Its competing phases and elements may have used any of our builds. Put on one zero, their energies agreed within 0.13 meV per atom in nine of ten, but about one magnetic run in fifty ended in another state."}}, "run_times": {"relaxation_and_ground_state": ["The learned potential PET-MAD, first guess at the structure, which DFT may not use (20 atoms): 14 s on 4 vCPUs (AMD EPYC).", "r²SCAN+rVV10 single point (20 atoms, 16 k-points, spin-polarised): 57 s on 4 vCPUs (Intel Xeon).", "r²SCAN+rVV10 single point (20 atoms, 90 k-points): 15 s on 16 vCPUs (Intel Xeon).", "r²SCAN+rVV10 relaxation (20 atoms, 16 k-points, 7 steps): 17 s on 16 vCPUs (Intel Xeon).", "r²SCAN+rVV10 single point with band energies, 3 runs (20 atoms, 24 k-points): from 33 s (bands at 22 k-points) to 55 s (bands at 30 k-points) on 16 vCPUs (Intel Xeon), summing to 2.2 min.", "Together these used 49 vCPU-minutes."]}}